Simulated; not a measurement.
{"formula": "LaPd5P2", "space_group": "Immm", "property": "relaxed structure and formation energy", "method": {"name": "r²SCAN", "program": "dft", "known_error": "On compounds other than oxides and halides in our tests, it missed measured formation enthalpies by 0.06 eV per atom and volumes by 1.6% on average. Its competing phases and elements may have used any of our builds. Put on one zero, their energies agreed within 0.13 meV per atom in nine of ten, but about one magnetic run in fifty ended in another state."}, "notes": ["A learned potential took the relaxation's first steps, and DFT finished it. No distortion of lower symmetry was looked for, except any that an order of spins or orbitals brings, so the crystal may be unstable against one.", "The hull is built from a list of measured and predicted phases of these elements, in the same method. Most of those were relaxed by a learned potential and then loosely by DFT, which in a few left the potential's cell as it was.", "In our tests the cohesive energies of 22 transition metals missed by 0.4 eV per atom on average, and a compound carries its elements' errors in proportion.", "The states at the Fermi level are averaged over about 0.1 eV.", "A label such as Pd1 counts that element's sites, in the structure's order.", "The formation energy is relative to double hcp La, fcc Pd (ferromagnetic in r²SCAN, unlike the real metal; the moments lower that metal by about 10 meV per Pd atom) and black P (measured enthalpies usually start from red P or else from white P, which lies higher).", "Our list of phases has no other structure of this formula, so none was compared."], "caution": "Some of these results are doubtful; see the notes after them.", "structure": {"cell": {"a": 4.143, "b": 6.957, "c": 9.393}, "sites": [["La", "2a", 0, 0, 0], ["Pd", "2d", 0.5, 0, 0.5], ["Pd", "8l", 0, 0.197, 0.3447], ["P", "4j", 0.5, 0, 0.2537]], "relaxed_in": "r²SCAN", "before_relaxation": {"source": "a calculated one from the Alexandria database", "space_group": "Immm", "cell": {"a": 4.157, "b": 7.024, "c": 9.415}, "sites": [["La", "2a", 0, 0, 0], ["Pd", "2d", 0.5, 0, 0.5], ["Pd", "8l", 0, 0.1969, 0.3448], ["P", "4j", 0.5, 0, 0.2526]]}}, "values": {"formation_energy_eV_per_atom": -0.826, "energy_above_hull_meV_per_atom": 38, "cohesive_energy_eV_per_atom": 4.73, "band_gap_eV": 0.0, "states_at_fermi_level_per_eV_per_atom": 0.48, "unenhanced_sommerfeld_coefficient_mJ_per_K2_per_mol_of_atoms": 1.13, "density_g_per_cm3": 8.99, "volume_Å3_per_atom": 16.92, "magnetic_order": "none", "dimensions_of_bonding": 3, "is_polar": false, "nearest_neighbours_Å": {"Pd–P": 2.3, "La–P": 3.16}, "neighbours": {"La": "4 P at 3.16 Å and 14 Pd (8 at 3.30, 2 at 3.48 and 4 at 3.52 Å)", "Pd1": "2 P at 2.31 Å (180° apart), 8 Pd at 2.88 Å and 2 La at 3.48 Å", "Pd2": "3 P (1 at 2.30 and 2 at 2.63 Å), 6 Pd at 2.74 to 2.92 Å and 3 La (2 at 3.30 and 1 at 3.52 Å)", "P": "7 Pd (2 at 2.30, 1 at 2.31 and 4 at 2.63 Å) and 2 La at 3.16 Å"}, "lowest_mixture_of_other_formulas": [{"formula": "LaPd4P2", "space_group": "Pnma", "share_of_atoms": 0.557, "formation_energy_eV_per_atom": -0.95, "structure_is_by_analogy": true}, {"formula": "La2Pd21P6", "space_group": "Fm-3m", "share_of_atoms": 0.33, "formation_energy_eV_per_atom": -0.677, "structure_is_from": "Alexandria"}, {"formula": "LaPd3P", "space_group": "Aea2", "share_of_atoms": 0.114, "formation_energy_eV_per_atom": -0.986, "structure_is_by_analogy": true}], "energy_above_that_mixture_meV_per_atom": 38}, "notes_on_the_results": {"notes": ["In a separate calculation of its elastic constants at 0 K, a strain lowered the structure's energy, so it came out mechanically unstable. These values are for it undistorted.", "Through its 4 P, La shares edges with 2 La and 4 Pd, and corners with 20 Pd. Through its 2 P, Pd1 shares corners with 4 La and 12 Pd (Pd–P–Pd 71 to 114°). Through its 3 P, Pd2 shares edges with 1 La and 3 Pd, and corners with 4 La and 12 Pd (Pd–P–Pd 71 to 142°).", "The relaxed crystal is itself among the listed phases, one from Alexandria.", "No lower state came from starting with parallel spins."]}, "run_times": {"relaxation_and_ground_state": ["The learned potential PET-MAD, first guess at the structure, which DFT may not use (8 atoms): 15 s on 4 vCPUs (AMD EPYC).", "r²SCAN single point, 5 runs (8 atoms): from 9 s (72 k-points, spin-polarised) to 24 s (288 k-points, spin-polarised, light settings) on 4 vCPUs (AMD EPYC), summing to 82 s.", "r²SCAN relaxation (8 atoms, 288 k-points, 5 steps): 12 s on 16 vCPUs (AMD EPYC).", "r²SCAN single point with band energies (8 atoms, 360 k-points, bands at 244 k-points): 15 s on 16 vCPUs (AMD EPYC).", "Together these used 14 vCPU-minutes."]}}